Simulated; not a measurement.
{"material": "amorphous SiO₂/largely crystalline HfO₂ with an oxide layer of 50% Dy and 50% P", "family": "dipole layers between amorphous silica and largely crystalline hafnia", "design": {"dopant": "Dy", "codopant": "P", "share": 50}, "added_cations_1e14_per_cm2": {"Dy": 3.63, "P": 3.63}, "method": "Learned potentials made this structure. NEP89 quenched the two films, and PET-MAD relaxed them, and then, with every mass set to 25 u, melted the middle of the stack at 5000 K, held it at 3200 K for 4.5 ps, cooled it to 1400 K in 9 ps and then to 100 K, and relaxed it. r²SCAN in our DFT code at 500 eV (PAW, Γ point, dipole correction) then relaxed it for up to 12 steps, towards 0.12 eV/Å. Atoms tagged 0 stayed where the potentials put them, and those tagged 2 moved as one body. The undoped stacks' and crystalline oxides' values were calculated beforehand in our DFT code, with the same PAW files. A threshold shift is the vacuum step of a blank, which is the same stack with a layer of HfO₂, less this stack's. The learned potential is poor for open 4f shells, so it melted Y in place of Dy, and only the DFT relaxation tells the two apart. There Dy is trivalent, with its 4f electrons held in the core, so their levels are left out of the gap. In trials with P alone, no chain of bonds joined the silica to the hafnia in 3 of 16 cells. The shift of such a cell is that of two separate faces with the oxide between them, and not of a bonded gate stack.", "check_against_measurements": "This method missed its check: for six elements, differences between mean shifts were 0.32 V off, where 0.25 was allowed and predicting no change gives 0.44. That supports a large change's direction, and not its size. The other quantities are unchecked. Measured with Dy alone, in other stacks: about −0.25 V from a 1 nm cap, of which an unknown share reached the interface (Van Elshocht et al., Journal of Vacuum Science and Technology B 27, 209, 2009). No measured shift was compared for P.", "limits": "There is no silicon channel, gate metal or fixed charge, and the layer was put at the interface by hand. The potentials have no explicit long-range electrostatics. PET-MAD's energies favour large dipoles more than r²SCAN's do, so it probably exaggerates differences between layers. The slab's free faces can set its gap. The melt's height is fixed by an assumed volume for each oxide, which the added thickness mostly repeats.", "note": "This is one small glass. Its step scatters from glass to glass by 0.6 to 1.2 V, depending on the layer, so only the mean of many is a prediction. A state's shares are as our DFT code divides it among the atoms, and another division would give other shares.", "caution": "Some of these results are doubtful; see the notes after them.", "zero_of_the_shifts": "The blank only adds HfO₂ to HfO₂, which should shift nothing, yet its vacuum step lies 0.26 ± 0.05 V from that of the stack with no layer, for an unknown cause. So the zero of these shifts is unsure by about that much, and those from the blank were mostly more negative than the measured ones. This layer's mean shift is negative from the blank and positive from the stack with no layer, so the calculation doesn't show which way it moves a threshold.", "threshold_shift_of_all_cells_V": {"mean": -0.204, "standard_error": 0.08, "cells": 128, "mean_from_the_stack_with_no_layer": 0.061}, "r2SCAN": {"vacuum_step_hafnia_less_silica_eV": -1.064, "slab_gap_eV": 3.945, "highest_filled_state_shares": {"Si": 0.0, "O": 0.95, "Hf": 0.04, "Dy": 0.01, "P": 0.0}, "lowest_empty_state_shares": {"Si": 0.0, "O": 0.44, "Hf": 0.56, "Dy": 0.0, "P": 0.0}, "threshold_shift_V": -0.48, "largest_force_left_eV_per_angstrom": 0.076, "dopants": {"Dy": {"effective_coordination_number": 4.93, "oxygen_bond_angstrom": 2.233, "share_of_its_oxygens_on_Si": 0.25, "share_of_its_oxygens_on_Hf": 0.4}, "P": {"effective_coordination_number": 3.97, "oxygen_bond_angstrom": 1.543, "share_of_its_oxygens_on_Si": 0.19, "share_of_its_oxygens_on_Hf": 0.38}}, "Si_O_Si_bridges": 44, "oxygens_on_one_Si": 8, "O_O_bonds": 0}, "structure_from_the_learned_potentials": {"cell_angstrom": [10.5, 10.5, 30.0], "elements": "Si O Si Si Si O O O O Si O O Si O O O O O Si O O Si O O Si Si O Si O Si O O O O Si O O Si O Si O O O Si Si O Si Si Si O Si O O O Si O O O O O O O O Si O O O O O Si O O Hf O Hf O O O O O O Hf O O O Hf Hf O Hf O O Hf Hf Hf O O Hf O Hf O O Hf Hf Hf O Hf O O O Hf O O Hf Hf Hf O O O O O O Hf O O Hf O O O O O O O O O O Hf O O Hf Hf O O O O O Dy O P O O O O Dy O P O O O Dy O O O O O P P O Dy", "tags": "000010011100010000011100110110011101101110000110110000111001101111001000221212122212212122222111211121122122221122122121122111222221111112111111111111111111111111111111", "positions_angstrom": [[8.664, 9.329, 6.386], [10.185, 8.838, 6.325], [7.684, 6.596, 6.239], [7.259, 2.282, 8.665], [7.728, 8.833, 11.884], [2.057, 10.131, 6.307], [5.978, 1.662, 7.871], [2.416, 5.926, 11.465], [9.421, 1.719, 13.713], [2.779, 2.335, 9.284], [9.453, 3.037, 5.392], [3.985, 9.291, 7.782], [4.941, 5.082, 6.412], [10.086, 10.175, 9.745], [10.035, 4.465, 7.641], [1.264, 8.725, 8.371], [8.048, 9.364, 7.906], [1.68, 3.224, 8.438], [7.469, 8.053, 8.706], [3.75, 10.325, 12.439], [3.532, 7.354, 9.585], [2.377, 0.375, 11.688], [6.226, 5.941, 5.896], [8.746, 0.332, 5.776], [5.203, 4.386, 9.367], [3.827, 6.53, 10.952], [8.416, 2.32, 7.55], [9.12, 0.668, 10.614], [4.095, 3.231, 9.504], [5.539, 1.998, 6.326], [4.389, 0.881, 6.055], [8.9, 6.133, 14.87], [6.504, 9.713, 17.556], [7.858, 1.316, 9.824], [3.386, 0.126, 7.097], [2.485, 1.72, 10.767], [0.439, 5.059, 10.039], [2.026, 5.938, 6.26], [8.549, 10.203, 11.79], [4.752, 9.2, 11.831], [6.688, 3.685, 9.314], [6.88, 1.986, 5.403], [7.811, 8.13, 5.638], [4.512, 8.522, 9.084], [0.859, 4.606, 8.555], [10.005, 1.86, 11.242], [9.689, 5.378, 16.176], [1.22, 8.806, 6.749], [0.764, 6.205, 11.147], [4.96, 5.401, 10.638], [9.922, 4.499, 6.012], [8.8, 5.603, 5.617], [1.813, 5.718, 7.861], [5.887, 7.891, 8.565], [0.206, 1.924, 12.729], [0.181, 6.022, 12.596], [6.238, 9.221, 12.492], [4.932, 5.23, 8.016], [3.539, 5.602, 5.794], [1.993, 9.64, 10.714], [1.22, 0.621, 12.782], [0.9, 5.006, 5.496], [4.88, 9.558, 10.264], [0.763, 9.058, 9.844], [7.732, 8.153, 10.369], [4.299, 7.648, 12.036], [4.967, 3.49, 6.102], [1.839, 7.519, 6.007], [2.106, 1.691, 16.059], [8.409, 1.913, 5.979], [7.998, 6.759, 7.854], [3.024, 1.074, 8.34], [6.2, 5.258, 23.082], [7.312, 3.508, 22.791], [0.17, 0.048, 19.656], [10.034, 0.006, 22.594], [7.434, 2.637, 14.983], [7.643, 1.759, 24.605], [5.612, 4.193, 18.775], [4.834, 1.756, 24.557], [10.032, 3.501, 22.59], [3.536, 0.005, 24.18], [2.276, 7.448, 15.787], [2.064, 0.005, 22.788], [7.314, 0.01, 22.792], [0.651, 8.165, 16.787], [0.949, 1.755, 23.071], [0.856, 5.333, 20.91], [0.95, 8.756, 23.073], [2.392, 8.756, 24.603], [2.391, 1.758, 24.597], [8.788, 3.506, 24.178], [0.95, 5.254, 23.072], [6.878, 3.489, 20.188], [2.254, 10.385, 19.547], [8.966, 4.154, 16.913], [6.201, 8.76, 23.08], [1.458, 3.83, 18.614], [8.513, 8.075, 20.676], [5.128, 7.65, 18.664], [4.784, 0.008, 22.597], [0.204, 3.438, 20.21], [6.796, 0.317, 19.299], [8.788, 0.008, 24.18], [7.645, 5.257, 24.608], [1.816, 7.023, 20.258], [10.086, 1.756, 24.55], [4.835, 5.257, 24.556], [2.063, 7.006, 22.79], [6.198, 1.759, 23.081], [0.159, 9.704, 17.876], [6.524, 8.494, 20.966], [3.537, 7.005, 24.182], [3.534, 3.506, 24.18], [6.748, 7.437, 17.432], [10.031, 7.004, 22.59], [4.834, 8.755, 24.553], [2.005, 7.796, 18.407], [2.391, 5.255, 24.602], [6.27, 5.344, 21.013], [0.36, 8.512, 20.727], [8.79, 7.006, 24.181], [7.644, 8.762, 24.607], [1.12, 1.686, 20.998], [3.4, 0.927, 20.798], [0.551, 4.686, 15.626], [4.783, 7.006, 22.597], [10.086, 5.254, 24.547], [4.783, 3.506, 22.598], [2.063, 3.507, 22.785], [10.086, 8.751, 24.549], [8.359, 7.879, 13.1], [6.707, 5.706, 16.748], [7.128, 2.064, 18.523], [3.443, 5.682, 19.983], [5.035, 6.86, 20.496], [8.786, 3.886, 20.054], [7.312, 7.009, 22.797], [3.647, 9.122, 18.61], [3.564, 4.091, 18.621], [3.592, 5.639, 17.072], [4.789, 10.473, 19.66], [10.026, 6.628, 17.167], [9.962, 8.398, 15.037], [3.678, 5.835, 14.58], [1.663, 5.061, 13.79], [3.418, 8.22, 20.592], [3.564, 1.378, 16.342], [8.608, 9.959, 19.971], [7.487, 8.102, 15.478], [0.358, 7.654, 10.535], [3.637, 10.455, 17.064], [5.823, 9.876, 15.464], [8.027, 7.29, 19.028], [8.404, 1.464, 14.881], [3.611, 2.628, 20.025], [1.061, 3.204, 13.056], [4.508, 1.14, 15.16], [6.775, 3.586, 16.854], [10.209, 1.826, 18.905], [9.261, 1.319, 16.13], [4.741, 7.728, 16.058], [7.604, 0.197, 14.587], [6.394, 1.683, 20.956], [8.694, 7.661, 14.619], [3.625, 6.62, 15.884], [4.159, 2.536, 17.195], [0.281, 2.662, 16.926]]}, "structure_after_r2SCAN": {"cell_angstrom": [10.5, 10.5, 30.0], "elements": "Si O Si Si Si O O O O Si O O Si O O O O O Si O O Si O O Si Si O Si O Si O O O O Si O O Si O Si O O O Si Si O Si Si Si O Si O O O Si O O O O O O O O Si O O O O O Si O O Hf O Hf O O O O O O Hf O O O Hf Hf O Hf O O Hf Hf Hf O O Hf O Hf O O Hf Hf Hf O Hf O O O Hf O O Hf Hf Hf O O O O O O Hf O O Hf O O O O O O O O O O Hf O O Hf Hf O O O O O Dy O P O O O O Dy O P O O O Dy O O O O O P P O Dy", "tags": "000010011100010000011100110110011101101110000110110000111001101111001000221212122212212122222111211121122122221122122121122111222221111112111111111111111111111111111111", "positions_angstrom": [[8.664, 9.329, 6.386], [10.185, 8.838, 6.325], [7.684, 6.596, 6.239], [7.259, 2.282, 8.665], [7.695, 8.889, 11.83], [2.057, 10.131, 6.307], [5.978, 1.662, 7.871], [2.397, 5.947, 11.426], [9.386, 1.87, 13.604], [2.784, 2.335, 9.282], [9.453, 3.037, 5.392], [3.985, 9.291, 7.782], [4.941, 5.082, 6.412], [10.069, 10.173, 9.704], [10.035, 4.465, 7.641], [1.264, 8.725, 8.371], [8.048, 9.364, 7.906], [1.68, 3.224, 8.438], [7.469, 8.053, 8.706], [3.71, 10.313, 12.451], [3.528, 7.356, 9.568], [2.345, 0.381, 11.693], [6.226, 5.941, 5.896], [8.746, 0.332, 5.776], [5.203, 4.385, 9.366], [3.82, 6.532, 10.933], [8.416, 2.32, 7.55], [9.124, 0.678, 10.572], [4.098, 3.228, 9.5], [5.539, 1.998, 6.326], [4.389, 0.881, 6.055], [8.824, 6.249, 14.779], [6.387, 9.923, 17.34], [7.839, 1.305, 9.812], [3.386, 0.126, 7.097], [2.492, 1.712, 10.761], [0.421, 5.062, 10.03], [2.026, 5.938, 6.26], [8.551, 10.234, 11.763], [4.722, 9.215, 11.811], [6.69, 3.687, 9.305], [6.88, 1.986, 5.403], [7.811, 8.13, 5.638], [4.512, 8.522, 9.084], [0.859, 4.606, 8.555], [10.026, 1.879, 11.149], [9.64, 5.526, 16.067], [1.22, 8.806, 6.749], [0.741, 6.218, 11.128], [4.954, 5.402, 10.632], [9.922, 4.499, 6.012], [8.8, 5.603, 5.617], [1.813, 5.718, 7.861], [5.887, 7.891, 8.565], [0.197, 1.984, 12.648], [0.174, 6.055, 12.584], [6.213, 9.284, 12.453], [4.932, 5.23, 8.016], [3.539, 5.602, 5.794], [1.956, 9.643, 10.726], [1.176, 0.656, 12.768], [0.9, 5.006, 5.496], [4.847, 9.583, 10.25], [0.744, 9.059, 9.836], [7.716, 8.177, 10.346], [4.299, 7.66, 12.002], [4.967, 3.49, 6.102], [1.839, 7.519, 6.007], [2.033, 1.898, 15.797], [8.409, 1.913, 5.979], [7.998, 6.759, 7.854], [3.024, 1.074, 8.34], [6.076, 5.469, 22.842], [7.188, 3.719, 22.551], [0.07, 0.243, 19.407], [9.909, 0.217, 22.354], [7.366, 2.851, 14.761], [7.518, 1.97, 24.365], [5.492, 4.392, 18.557], [4.709, 1.966, 24.317], [9.908, 3.712, 22.35], [3.412, 0.216, 23.94], [2.213, 7.592, 15.533], [1.939, 0.216, 22.548], [7.189, 0.221, 22.552], [0.614, 8.335, 16.578], [0.824, 1.966, 22.831], [0.746, 5.54, 20.675], [0.826, 8.966, 22.833], [2.267, 8.967, 24.363], [2.267, 1.969, 24.357], [8.664, 3.716, 23.938], [0.826, 5.465, 22.832], [6.765, 3.699, 19.973], [2.156, 10.586, 19.303], [8.885, 4.31, 16.777], [6.077, 8.97, 22.84], [1.355, 4.01, 18.39], [8.419, 8.3, 20.471], [5.042, 7.856, 18.442], [4.66, 0.219, 22.358], [0.089, 3.644, 19.986], [6.694, 0.532, 19.088], [8.663, 0.219, 23.94], [7.52, 5.468, 24.368], [1.716, 7.231, 20.027], [9.961, 1.967, 24.31], [4.71, 5.468, 24.316], [1.938, 7.216, 22.55], [6.073, 1.97, 22.841], [0.098, 9.895, 17.627], [6.423, 8.719, 20.728], [3.412, 7.216, 23.942], [3.41, 3.716, 23.941], [6.682, 7.649, 17.241], [9.906, 7.215, 22.35], [4.71, 8.966, 24.313], [1.944, 7.992, 18.174], [2.267, 5.466, 24.362], [6.165, 5.559, 20.778], [0.255, 8.729, 20.497], [8.666, 7.217, 23.941], [7.52, 8.973, 24.367], [1.012, 1.886, 20.763], [3.279, 1.119, 20.576], [0.486, 4.81, 15.51], [4.659, 7.217, 22.357], [9.962, 5.465, 24.307], [4.659, 3.717, 22.358], [1.939, 3.718, 22.545], [9.962, 8.962, 24.309], [8.315, 7.886, 12.975], [6.638, 5.911, 16.594], [7.014, 2.271, 18.305], [3.333, 5.885, 19.764], [4.924, 7.067, 20.265], [8.67, 4.083, 19.835], [7.188, 7.22, 22.557], [3.574, 9.338, 18.381], [3.458, 4.29, 18.41], [3.518, 5.844, 16.878], [4.686, 10.679, 19.439], [10.013, 6.793, 17.023], [9.916, 8.515, 14.844], [3.682, 5.967, 14.399], [1.678, 5.09, 13.733], [3.315, 8.426, 20.362], [3.487, 1.59, 16.104], [8.513, 10.172, 19.728], [7.446, 8.28, 15.315], [0.319, 7.656, 10.507], [3.558, 10.657, 16.808], [5.701, 10.063, 15.257], [7.966, 7.506, 18.825], [8.299, 1.65, 14.722], [3.505, 2.811, 19.795], [1.078, 3.254, 12.928], [4.453, 1.372, 14.939], [6.694, 3.787, 16.651], [10.098, 2.021, 18.691], [9.096, 1.493, 16.004], [4.666, 7.923, 15.83], [7.489, 0.397, 14.408], [6.299, 1.885, 20.728], [8.642, 7.765, 14.494], [3.574, 6.796, 15.67], [4.06, 2.74, 16.973], [0.193, 2.799, 16.729]]}, "notes_on_the_results": {"known_limit": "Where our DFT code holds a lanthanide's 4f shell in the core, it uses pslibrary's PAW files with an added f projector. That projector was set by agreement with VASP, so a repeat in VASP isn't wholly independent. "}, "run_times": ["melt and quench of 2 cells with the learned potential PET-MAD, 64 runs (168 atoms): 2,572 to 6,268 s each on 4 vCPUs (AMD EPYC, Intel Xeon).", "r²SCAN relaxation in our DFT code, 128 runs (168 atoms): 143 to 1,090 s each on 16 vCPUs (AMD EPYC, Intel Xeon).", "HSE06 single point in our DFT code, 4 runs (168 atoms): 658 to 1,428 s each on 16 vCPUs (AMD EPYC, Intel Xeon)."]}